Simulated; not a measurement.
{"material": "amorphous Hf₅₉Ti₃₁Si₁₀ oxide", "nominal_atomic_percent": {"Hf": 19.67, "O": 66.67, "Si": 3.33, "Ti": 10.33}, "how_its_cells_were_made": "The learned potential PET-MAD-S 1.6 cooled 6 melts of about 100 atoms (starting temperature 3900 to 4300 K) at 86 to 94 K/ps, with its pressure corrected to DFT's, to 45% of their starting temperature, and then to 300 K in a few ps. VASP, in r²SCAN+rVV10 without spin, then relaxed each glass's atoms and volume at 0 K. Springs kept the hot anions from pairing. So fast a quench leaves more disorder than a real glass has, and the composition may really crystallise or unmix.", "cell": "Number 6 of 6. One cell's values scatter about the glass's.", "atoms_in_the_cell": {"Hf": 20, "O": 68, "Si": 3, "Ti": 11}, "structure": {"method": "A learned potential's quench, last relaxed in r²SCAN+rVV10 by our DFT code.", "cubic_cell_side_angstrom": 10.77, "positions_angstrom": {"Hf": [[9.22, 1.14, 3.29], [6.36, 9.87, 2.41], [0.95, 6.59, 1.32], [1.13, 5.78, 8.45], [6.77, 6.63, 1.26], [10.04, 3.26, 5.77], [5.67, 4.93, 9.46], [1.21, 3.75, 2.81], [9.12, 6.39, 3.98], [0.49, 8.78, 4.24], [2.6, 3.65, 10.03], [7.07, 0.62, 5.7], [7.31, 9.66, 10.11], [4.28, 8.21, 10.14], [1.03, 1.68, 8.02], [4.32, 10.73, 7.76], [4.09, 6.54, 7.36], [4.14, 4.73, 1.75], [4.61, 1.48, 0.92], [8.85, 3.83, 8.89]], "O": [[3.11, 8.02, 1.03], [8.17, 5.65, 2.36], [3.44, 8.8, 7.07], [8.85, 9.03, 8.9], [6.2, 0.36, 0.83], [3.22, 2.37, 4.05], [2.61, 7.3, 8.83], [7.13, 7.93, 2.98], [0.79, 10.48, 8.68], [7.05, 4.72, 0.44], [9.6, 4.52, 4.32], [4.8, 7.3, 5.57], [5.83, 8.57, 0.74], [4.89, 6.08, 0.38], [4.56, 3.55, 10.77], [3.16, 10.76, 1.03], [0.25, 2.1, 3.44], [1.79, 10.6, 3.51], [0.68, 9.33, 6.27], [5.64, 9.94, 5.87], [5.55, 9.56, 9.08], [10.06, 10.06, 3.13], [8.51, 7.2, 7.3], [1.43, 4.17, 4.79], [7.86, 7.44, 10.57], [7.31, 6.28, 5.04], [0.2, 7.69, 8.11], [0.04, 5.14, 6.67], [10.05, 5.5, 9.2], [8.3, 2.51, 2.22], [8.33, 4.15, 6.73], [1.22, 8.48, 2.27], [7.61, 5.57, 8.82], [2.97, 1.37, 7.8], [8.3, 9.72, 1.2], [9.98, 7.5, 2.52], [2.59, 8.47, 4.29], [10.57, 7.69, 0.07], [1.69, 1.77, 10.12], [9.4, 3.31, 10.68], [3.31, 0.08, 5.63], [8.53, 10.29, 6.58], [2.99, 9.73, 9.36], [3.71, 4.84, 8.71], [6.03, 1.17, 7.43], [5.66, 5.22, 7.16], [1.72, 5.39, 10.51], [7.48, 0.02, 3.76], [6.8, 3.17, 9.01], [0.82, 1.72, 6.0], [10.66, 4.84, 1.8], [1.4, 3.7, 8.42], [0.56, 6.65, 4.48], [0.27, 10.41, 0.62], [5.1, 3.01, 2.44], [4.83, 0.6, 2.92], [8.79, 1.79, 5.11], [4.92, 1.32, 9.62], [9.9, 2.52, 7.8], [4.79, 8.82, 3.37], [2.44, 5.51, 2.47], [9.42, 8.18, 5.12], [5.3, 7.0, 8.89], [5.84, 2.08, 4.92], [7.65, 0.74, 9.44], [5.4, 5.86, 2.92], [2.58, 3.2, 1.39], [2.28, 6.09, 6.52]], "Si": [[4.81, 2.03, 3.74], [6.4, 1.61, 8.96], [1.12, 5.56, 5.52]], "Ti": [[7.42, 5.67, 6.88], [2.07, 1.09, 4.73], [1.73, 0.0, 10.47], [2.94, 9.21, 2.44], [4.04, 9.12, 5.25], [1.62, 8.91, 7.96], [9.04, 7.15, 9.2], [10.01, 9.08, 1.41], [5.91, 7.08, 4.11], [9.5, 8.85, 6.86], [8.63, 4.05, 1.37]]}}, "density": {"method": "The volume that VASP's r²SCAN+rVV10 gave after the learned potential's quench.", "known_error": "It was 4% from the measured density (root mean square) in 45 oxide glasses and dense films.", "g_per_cm3": 7.0}, "thermal_conductivity": {"method": "Calculated by the harmonic theory of Allen and Feldman, in r²SCAN+rVV10 without spin, by our plane-wave PAW DFT code. That relaxed the cell's atoms again at its volume, to 0.003 eV/Å, and found its force constants by perturbation theory, at 500 eV and Γ. They were interpolated to 4×4×4 wavevectors, with the long-ranged forces of the Born charges. A mode's diffusivity sums its couplings to the others by the heat flux, and we gave that sum's delta function a Gaussian's standard deviation of 1.2 meV, which is four spacings of the lower half of the modes. The modes have Bose–Einstein statistics, and the structure is frozen at every temperature. Anharmonicity, the long free paths of sound waves, any electrons' heat and a film's interfaces are left out.", "known_error": "It usually reads low, and it failed its check on films. For about 55 bulk oxide glasses at room temperature, it gave a median 0.8 of the measured value, and 0.65 to 1.1 for eight in ten. About a quarter of those were measured as diffusivities, which we multiplied by our own heat capacities. For 19 oxide and nitride films the median was 0.8 too, but that range was 0.5 to 1.6, and it predicted the changes between one laboratory's films no better than assuming none. In–Zn and In–Ga–Zn oxides read 0.45 to 0.75, and no oxide of Hf or Zr could be checked. Other temperatures are nearly unchecked, and the cold values can be much lower still, as Si₃N₄'s was at 100 K.", "at_300_k_w_per_m_k": 0.792, "along_x_y_and_z_at_300_k_w_per_m_k": [0.785, 0.778, 0.814], "by_temperature_w_per_m_k": {"100 K": 0.358, "150 K": 0.512, "200 K": 0.633, "250 K": 0.725, "300 K": 0.792, "400 K": 0.879, "500 K": 0.928, "600 K": 0.958}}, "dielectric_response": {"method": "Perturbation theory in r²SCAN+rVV10 by our DFT code, on a shifted 2×2×2 mesh, with the ions' part from the harmonic modes at Γ. One soft mode can dominate that part in a cell.", "known_error": "These weren't themselves checked against measurements. In 356 oxide cells both constants were a median 2% above those of a method in VASP, whose static constant erred by about 25% against measured oxides. That one was 1.6 to 1.8 times too high for five of nine films with much La or Zr, and only 0.4 to 0.6 of the four highest measured constants, those of Nb₂O₅, SrTa₂O₆, LaLuO₃ and a bismuth borate.", "electronic_dielectric_constant": 4.44, "static_dielectric_constant": 19.2, "mean_born_charges_e": {"Hf": 5.12, "O": -2.43, "Si": 3.48, "Ti": 4.77}}, "run_times": ["r²SCAN+rVV10 relaxation, perturbation theory with a field and Allen–Feldman sums in our DFT code (102 atoms): 745 s on 16 vCPUs (AMD EPYC)."]}